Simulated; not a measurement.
{"formula": "CsRbMoSe4", "space_group": "P2_1/m", "property": "spin–orbit splittings at the band edges", "method": {"name": "r²SCAN with spin–orbit coupling", "program": "dft", "known_error": "In our tests on 11 semiconductors with no atom heavier than tellurium, r²SCAN's split-off energies were typically 5% under the measured ones (in Carrier and Wei, arXiv:cond-mat/0403409), while its gaps are usually too narrow, and its spin splittings have had only one test against measurement (Sakano et al., arXiv:1205.3005)."}, "notes": ["The bands, and so the gap, were made self-consistent with spin–orbit coupling, with no atom moved.", "The crystal has an inversion, which with time reversal keeps every level twofold, so no band's spins are split.", "Coordinates of k are in the reciprocal axes of the conventional cell.", "The remaining notes are on the crystal's structure and ground state.", "The gap in r²SCAN+rVV10 is typically 20 to 30% too narrow, by our tests."], "structure": {"cell": {"a": 6.867, "b": 7.275, "c": 10.155, "beta": 108.59}, "sites": [["Cs", "2e", 0.2588, 0.25, 0.3872], ["Rb", "2e", 0.6908, 0.25, 0.9848], ["Mo", "2e", 0.117, 0.25, 0.773], ["Se", "2e", 0.1979, 0.25, 0.0143], ["Se", "2e", 0.7646, 0.25, 0.6668], ["Se", "4f", 0.2578, 0.5062, 0.7044]], "relaxed_in": "r²SCAN+rVV10", "starting_structure": "a calculated one from the Alexandria database"}, "values": {"r²SCAN_gap_without_the_coupling_eV": 1.43, "r²SCAN_gap_with_the_coupling_eV": 1.43, "valence_top_at": "zone-boundary point k = (0.5, 0, −0.5)", "conduction_bottom_at": "near k = (0.17, 0, 0.08)", "valence_spin_splitting_meV": 0, "valence_spin_splitting_coefficient_α_eV_Å": 0, "conduction_spin_splitting_meV": 0, "conduction_spin_splitting_coefficient_α_eV_Å": 0}, "ground_state": {"method": "r²SCAN+rVV10", "program": "dft", "energy_above_hull_meV_per_atom": 3, "magnetic_order": "none"}, "notes_on_the_results": {"notes": ["Without the coupling, neither edge is a threefold level that lies clear of the other bands, so no split-off energy is given."]}, "run_times": {"this_property": ["r²SCAN single point (14 atoms, 24 k-points): 14 s on 4 vCPUs (Intel Xeon).", "r²SCAN single point (14 atoms, 90 k-points): 13 s on 16 vCPUs (Intel Xeon).", "r²SCAN single point with band energies, 3 runs (14 atoms, 24 k-points): from 11 s (bands at 40 k-points) to 16 s (bands at 38 k-points) on 16 vCPUs (Intel Xeon), summing to 43 s.", "r²SCAN single point with band energies (14 atoms, 24 k-points, bands at 10 k-points): 25 s on 4 vCPUs (Intel Xeon).", "r²SCAN+SOC single point with band energies (14 atoms, 24 k-points, with a search for the band edges over many further k-points): 28 s on 16 vCPUs (Intel Xeon).", "Together these used 25 vCPU-minutes."]}}